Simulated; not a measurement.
{"formula": "In3AsP2", "space_group": "Cc", "property": "point defect", "of": {"defect": "interstitial H"}, "method": {"name": "r²SCAN+rVV10 supercell at one k-point, searched from several starting structures in PBEsol, corrected for its size, and set against HSE06's band edges", "program": "VASP 6.6.1, with our DFT code for the band edges and the permittivity, and pydefect 0.10.1 for the correction", "known_error": "Hydrogen's levels were 0.07 eV from measured ones on average in eight semiconductors; formation energies were 0.5 eV off for Schottky and Frenkel pairs, nearly all in halides, and a like calculation of neutral oxygen vacancies was 0.8 eV off."}, "notes": ["Charges from +3 to −1 were calculated, in a supercell of 48 atoms whose images lie 11.1 Å apart. There, at one mean-value k-point, away from Γ, VASP relaxed 21 defect structures with PBEsol, and then, with r²SCAN+rVV10, the best at each charge that the defect held. A relaxation stops, often at its first step in the second functional, once it is predicted to gain under 4 meV more in the first or 8 meV in the second, and that gain is counted. One that runs out of steps may have up to 50 meV left. The size correction (after Kumagai and Oba) uses a static permittivity of 13.4.", "H₂ is taken as no richer than at 1000 K and 1 bar, and all else is at 0 K.", "Only its likeliest places were calculated, so a lower one may have been missed. Only the nearest neighbours are listed, so longer bonds may be left out."], "caution": "The crystal's structure or ground state is in some doubt; see the notes after the results.", "values": {"host_band_gap_eV": 1.07, "stable_charges": [1, 0], "transition_levels": [{"charges": "+1/0", "above_valence_band_eV": 1.06, "below_conduction_band_eV": 0.01, "kind": "shallow donor"}], "formation_energy_with_fermi_level_at_valence_band_top_eV": {"+1": 0.93, "0": 2.0, "-1": 3.09}, "formation_energy_with_fermi_level_in_mid_gap_eV": 1.47, "growth_for_these_energies": {"favours_the_defect": "most", "chemical_potentials_from_elements_at_0_K_eV": {"H": -0.71}, "in_equilibrium_with": ["H₂ gas at 1000 K and 1 bar"]}}, "structure": {"cell": {"a": 7.286, "b": 12.624, "c": 7.284, "beta": 109.45}, "sites": [["In", "4a", 0, 0.083, 0], ["In", "4a", 0.0097, 0.2459, 0.5008], ["In", "4a", 0.0118, 0.4124, 0.0086], ["As", "4a", 0.3821, 0.0842, 0.1275], ["P", "4a", 0.3819, 0.2517, 0.6285], ["P", "4a", 0.3825, 0.417, 0.1282]], "relaxed_in": "r²SCAN+rVV10", "starting_structure": "a calculated one from the Alexandria database"}, "ground_state": {"method": "r²SCAN+rVV10", "program": "our DFT code", "energy_above_hull_meV_per_atom": 2, "magnetic_order": "none"}, "notes_on_the_results": {"notes": ["Aligned by the mean electrostatic potential, HSE06's valence-band top lies 0.20 eV below r²SCAN+rVV10's, and its conduction-band bottom 0.13 eV above r²SCAN+rVV10's, whose gap is 0.74 eV with the supercell's settings. Unless it is said below, a deep level stays put while those edges move, so its depth changes by that edge's shift.", "The level (+1/0) is shallow: no deeper state of its electron was found by a search that began in PBEsol, and a hydrogen-like model with a calculated band mass of 0.077 free-electron masses binds it by under 0.01 eV. No negative state was found to be stable in the gap (though the crossing (+1/−1) lies only 0.01 eV inside the conduction band).", "At a charge of +1, it has 1 P at 1.41 Å.", "At a charge of −1 it or the atoms near it can rearrange, but the best such structure that was found misses being stable by 0.02 eV where it comes nearest: it has 1 In at 1.92 Å.", "The remaining notes are on the crystal's structure and ground state.", "At its size, the gap in r²SCAN+rVV10 is typically 20 to 40% too narrow, by our tests, and can be under half the real one."]}, "run_times": {"this_property": ["Our DFT code, r²SCAN single point, 2 runs (12 atoms): 7 s (36 k-points) and 27 s (5×5×5 k-mesh) on 4 vCPUs.", "Our DFT code, r²SCAN single point with band energies, 2 runs (12 atoms): 12 s (4×4×4 k-mesh, bands at 4 k-points) and 39 s (80 k-points, bands at 129 k-points) on 4 vCPUs.", "Our DFT code, r²SCAN single point with band energies (12 atoms, 80 k-points, bands at 5 k-points): 8 s on 16 vCPUs (Intel Xeon).", "Our DFT code, HSE06 single point (12 atoms, 60 k-points): 3.5 min on 16 vCPUs (Intel Xeon).", "Our DFT code, r²SCAN DFPT Γ-point phonons, permittivity and Born charges with their ground state (12 atoms, 5×5×5 k-mesh, further k-points of its own for the field's response): 2.0 min on 16 vCPUs (AMD EPYC).", "pydefect, finite-size charge corrections, 21 runs: 2 to 3 s each on 4 vCPUs, summing to 49 s.", "Its runs, timed or not, include those on the perfect crystal, and any on an element, but not those behind its hull of competing phases."]}}